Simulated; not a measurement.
{"material": "amorphous Ga₂O₃ on InGaAs₂", "family": "amorphous insulators on silicon, germanium and other cubic channels", "design": {"channel": "InGaAs2", "host": "Ga", "guest": null, "share": 0.2, "nitrogen": 0}, "what": "one periodic stack of amorphous Ga₂O₃ and InGaAs₂(001), with two interfaces", "formula": "Ga92In24As40O114", "method": "A stack is periodic, with two abrupt interfaces on InGaAs₂(001), and has no native oxide, interlayer, hydrogen or fixed charge. Both of the channel's faces end in Ga and In. The insulator has just enough extra anions to take the electrons of the faces' cut bonds. The channel is an unstrained, ordered cell of eight atoms, and not a random alloy. The insulator was melted and quenched between the faces by the learned potential PET-MAD, with every mass set to 25 u, under restraints that keep the channel whole, its back bonds free of anions, the anions apart and the film unpolarised. Then r²SCAN relaxed it for up to about eight steps at one k-point, with the channel's inner planes held, and lined up the two sides by the potentials at their atoms. The insulator's edges are medians over 6 cells of the glass alone, which PET-MAD quenched and r²SCAN relaxed. They are from PBE0 with 1/ε∞ of exact exchange, in one snapshot of PET-MAD's zero-point and 300 K vibrations. The channel's edges are HSE06's at r²SCAN's lattice, with the valence edge raised as spin–orbit coupling raises r²SCAN's. The code is our DFT code, but for the channel's lattice and spin–orbit shift and the glass's ε∞, which are VASP's.", "check_against_measurements": {"summary": "This method failed its check, against internal photoemission from one group on 12 channels and photoemission from seven groups on silicon. Between channels, a change in the insulator's conduction edge over the channel's valence edge was 0.68 eV off (root mean square), where 0.5 was allowed and predicting no change gives 0.70. A change of insulator was 0.69 eV off for electrons, against 0.64, and 0.87 for holes, against 0.92. Without silica, both were about twice as far off as predicting no change. Against internal photoemission, the conduction edges of insulators other than silica lay 0.5 eV too low on silicon, on average, and 0.5 eV too high on germanium. Barriers for holes were 0.7 eV too high on average, and Al₂O₃'s and HfO₂'s on silicon 0.9 to 2.3 eV too high. Nine of the alloy channels weren't compared, SiGe among them. The channel's gap, which the barrier for electrons subtracts, is unchecked, as are the density, the permittivity and the bonds.", "properties": {}}, "caveats": ["The potential feels no long-range field, and it sets where the ions near the interface end up, and so the interface's dipole. Melting eight pairs again in r²SCAN moved their mean barriers by up to 0.7 eV, and the standard errors leave that out.", "A stack has a gap if r²SCAN gives it over 0.3 eV at its one k-point. The others are averaged in, and the mean is unsound if they are the majority.", "By our own rule, a cell is partly crystallised if its cations' strongest Bragg peak is over half a perfect crystal's. Glassy ones have 0.15 to 0.4 of it, and some lie between.", "The hybrid's gaps of these glasses can miss those of real films by about 2 eV either way. Silica's is 9.9 eV against a measured 8.9 (Afanas'ev and Stesmans, 2000)."], "this_stack": {"electron_barrier_ev": 0.503, "hole_barrier_ev": 3.662, "r2scan_gap_at_one_k_point_ev": 0.859}, "mean_of_all_stacks": {"electron_barrier_ev": 0.755, "hole_barrier_ev": 3.411, "percent_with_a_gap": 100.0}, "partly_crystallised": false, "strongest_bragg_peak_of_the_cations": 0.155, "mean_atom_of_the_channel_faces": {"bonds_to_insulator_anions": 2.188, "bonds_to_insulator_cations": 0.125, "bonds_along_the_face": 0.0, "share_with_under_four_bonds": 0.0}, "largest_force_left_ev_angstrom": 0.111, "quench_ps": 13.8, "structure_from_learned_potential": {"lattice_angstrom": [[11.782, 0.0, 0.0], [0.0, 11.782, 0.0], [0.0, 0.0, 33.918]], "sites_fractional": [["Ga", 0.0395, 0.9622, 0.4349], ["In", 0.3061, 0.3032, 0.4374], ["Ga", 0.0118, 0.5305, 0.4362], ["In", 0.2833, 0.6812, 0.4699], ["Ga", 0.5067, 0.0217, 0.4298], ["In", 0.7432, 0.219, 0.434], ["Ga", 0.5275, 0.5004, 0.4289], ["In", 0.7313, 0.7238, 0.4313], ["As", 0.1256, 0.3861, 0.3976], ["As", 0.3847, 0.1422, 0.3897], ["As", 0.1451, 0.8421, 0.3912], ["As", 0.387, 0.6276, 0.3978], ["As", 0.629, 0.3616, 0.3879], ["As", 0.9038, 0.1099, 0.3967], ["As", 0.6111, 0.8734, 0.3893], ["As", 0.8924, 0.636, 0.389], ["Ga", 0.005, 0.2499, 0.3517], ["In", 0.2462, 0.9984, 0.3495], ["Ga", 0.0085, 0.7603, 0.3463], ["In", 0.254, 0.5059, 0.3497], ["Ga", 0.5037, 0.2521, 0.345], ["In", 0.7563, 0.0008, 0.3495], ["Ga", 0.4956, 0.7515, 0.3481], ["In", 0.7562, 0.5029, 0.3475], ["As", 0.1151, 0.125, 0.3039], ["As", 0.385, 0.375, 0.3039], ["As", 0.1151, 0.625, 0.3039], ["As", 0.385, 0.875, 0.3039], ["As", 0.6151, 0.125, 0.3039], ["As", 0.885, 0.375, 0.3039], ["As", 0.6151, 0.625, 0.3039], ["As", 0.885, 0.875, 0.3039], ["Ga", 0.0, 0.0, 0.2605], ["In", 0.25, 0.25, 0.2605], ["Ga", 0.0, 0.5, 0.2605], ["In", 0.25, 0.75, 0.2605], ["Ga", 0.5, 0.0, 0.2605], ["In", 0.75, 0.25, 0.2605], ["Ga", 0.5, 0.5, 0.2605], ["In", 0.75, 0.75, 0.2605], ["As", 0.1151, 0.375, 0.2171], ["As", 0.385, 0.125, 0.2171], ["As", 0.1151, 0.875, 0.2171], ["As", 0.385, 0.625, 0.2171], ["As", 0.6151, 0.375, 0.2171], ["As", 0.885, 0.125, 0.2171], ["As", 0.6151, 0.875, 0.2171], ["As", 0.885, 0.625, 0.2171], ["Ga", 0.0, 0.25, 0.1737], ["In", 0.25, 0.0, 0.1737], ["Ga", 0.0, 0.75, 0.1737], ["In", 0.25, 0.5, 0.1737], ["Ga", 0.5, 0.25, 0.1737], ["In", 0.75, 0.0, 0.1737], ["Ga", 0.5, 0.75, 0.1737], ["In", 0.75, 0.5, 0.1737], ["As", 0.1151, 0.125, 0.1303], ["As", 0.385, 0.375, 0.1303], ["As", 0.1151, 0.625, 0.1303], ["As", 0.385, 0.875, 0.1303], ["As", 0.6151, 0.125, 0.1303], ["As", 0.885, 0.375, 0.1303], ["As", 0.6151, 0.625, 0.1303], ["As", 0.885, 0.875, 0.1303], ["Ga", 0.0012, 1.0, 0.0869], ["In", 0.2453, 0.254, 0.0854], ["Ga", 0.9987, 0.5054, 0.0845], ["In", 0.2488, 0.7476, 0.085], ["Ga", 0.4997, 0.0029, 0.0874], ["In", 0.7509, 0.2474, 0.0885], ["Ga", 0.5039, 0.4973, 0.0887], ["In", 0.7543, 0.7441, 0.0859], ["As", 0.113, 0.3834, 0.0422], ["As", 0.3876, 0.1267, 0.0421], ["As", 0.1114, 0.8768, 0.0406], ["As", 0.3807, 0.6043, 0.0458], ["As", 0.6227, 0.3759, 0.0465], ["As", 0.8834, 0.1249, 0.0463], ["As", 0.6147, 0.875, 0.0459], ["As", 0.8738, 0.6205, 0.0356], ["Ga", 0.9757, 0.2698, 0.0021], ["In", 0.2638, 0.9887, 0.9996], ["Ga", 0.974, 0.7699, 0.9971], ["In", 0.2768, 0.4609, 0.9945], ["Ga", 0.5026, 0.2635, 0.0028], ["In", 0.7657, 0.985, 0.0047], ["Ga", 0.4856, 0.7451, 0.0106], ["In", 0.7502, 0.4642, 0.9909], ["O", 0.3839, 0.6537, 0.7485], ["Ga", 0.7387, 0.4738, 0.4901], ["O", 0.2494, 0.0638, 0.9435], ["O", 0.792, 0.0521, 0.5148], ["O", 0.228, 0.9749, 0.6191], ["O", 0.7605, 0.6396, 0.5834], ["Ga", 0.6994, 0.7806, 0.5763], ["O", 0.3061, 0.6123, 0.5338], ["O", 0.0118, 0.9725, 0.9089], ["O", 0.7546, 0.6117, 0.9026], ["Ga", 0.6689, 0.8319, 0.8003], ["O", 0.1215, 0.4764, 0.7959], ["O", 0.5623, 0.7429, 0.958], ["Ga", 0.5509, 0.1639, 0.6031], ["Ga", 0.2477, 0.2998, 0.6855], ["Ga", 0.945, 0.5238, 0.6604], ["O", 0.3201, 0.5536, 0.8338], ["Ga", 0.2138, 0.5926, 0.6513], ["Ga", 0.1674, 0.3478, 0.7754], ["Ga", 0.0065, 0.7411, 0.7996], ["O", 0.763, 0.4322, 0.8132], ["O", 0.9324, 0.0979, 0.5964], ["Ga", 0.6144, 0.6262, 0.9221], ["Ga", 0.3068, 0.0619, 0.7211], ["O", 0.9014, 0.4678, 0.4677], ["Ga", 0.1211, 0.1622, 0.49], ["Ga", 0.3575, 0.1947, 0.5345], ["O", 0.8674, 0.3483, 0.9768], ["Ga", 0.6932, 0.3478, 0.6486], ["Ga", 0.4331, 0.2958, 0.7549], ["O", 0.2649, 0.232, 0.4914], ["Ga", 0.5808, 0.1262, 0.7004], ["O", 0.7335, 0.9748, 0.7941], ["Ga", 0.6258, 0.9429, 0.6404], ["Ga", 0.2034, 0.1517, 0.8494], ["Ga", 0.1758, 0.641, 0.9259], ["O", 0.9992, 0.881, 0.6867], ["Ga", 0.6351, 0.1131, 0.5128], ["O", 0.8274, 0.2806, 0.633], ["O", 0.7518, 0.0294, 0.6312], ["Ga", 0.03, 0.8161, 0.909], ["O", 0.5033, 0.2862, 0.8041], ["Ga", 0.4426, 0.6875, 0.5465], ["Ga", 0.2847, 0.3642, 0.5985], ["O", 0.1428, 0.518, 0.8911], ["O", 0.9326, 0.5054, 0.6068], ["O", 0.3589, 0.3563, 0.6502], ["O", 0.3902, 0.8204, 0.5748], ["Ga", 0.3418, 0.0194, 0.901], ["Ga", 0.7044, 0.5636, 0.799], ["O", 0.2134, 0.7125, 0.615], ["O", 0.4452, 0.1602, 0.7268], ["O", 0.4428, 0.0511, 0.8013], ["Ga", 0.4953, 0.6952, 0.6396], ["Ga", 0.5098, 0.5667, 0.7537], ["Ga", 0.7855, 0.1057, 0.7642], ["O", 0.9744, 0.6401, 0.8412], ["O", 0.7545, 0.7056, 0.8168], ["O", 0.1025, 0.6324, 0.4651], ["Ga", 0.1251, 0.5618, 0.839], ["O", 0.446, 0.7244, 0.4909], ["O", 0.5771, 0.3882, 0.8714], ["O", 0.046, 0.1584, 0.9744], ["O", 0.23, 0.9906, 0.8599], ["Ga", 0.4686, 0.7802, 0.8614], ["O", 0.0138, 0.2527, 0.4704], ["O", 0.3677, 0.9216, 0.7341], ["O", 0.5038, 0.6403, 0.8824], ["O", 0.1143, 0.366, 0.6773], ["Ga", 0.0447, 0.1861, 0.5734], ["Ga", 0.8284, 0.8886, 0.5063], ["O", 0.0707, 0.6175, 0.6763], ["O", 0.8459, 0.6471, 0.6789], ["Ga", 0.5526, 0.8414, 0.4943], ["O", 0.1656, 0.0373, 0.4594], ["O", 0.4215, 0.3706, 0.9765], ["O", 0.9508, 0.3015, 0.5537], ["Ga", 0.4607, 0.5015, 0.8544], ["O", 0.1069, 0.0985, 0.5373], ["Ga", 0.4347, 0.9105, 0.7851], ["O", 0.0429, 0.8769, 0.8268], ["O", 0.4332, 0.415, 0.4642], ["Ga", 0.4706, 0.8647, 0.9443], ["O", 0.4068, 0.8162, 0.6585], ["Ga", 0.6418, 0.5361, 0.5747], ["O", 0.3564, 0.3621, 0.5502], ["Ga", 0.3121, 0.6569, 0.7945], ["O", 0.5527, 0.826, 0.7628], ["O", 0.3711, 0.5855, 0.6642], ["Ga", 0.47, 0.1595, 0.8364], ["Ga", 0.4808, 0.3825, 0.5157], ["O", 0.6266, 0.7977, 0.624], ["Ga", 0.1993, 0.8441, 0.8424], ["O", 0.3846, 0.8569, 0.899], ["O", 0.6094, 0.4932, 0.9507], ["O", 0.2709, 0.1451, 0.6757], ["O", 0.1784, 0.2379, 0.6022], ["Ga", 0.0142, 0.0114, 0.7122], ["Ga", 0.2329, 0.3902, 0.9037], ["O", 0.1657, 0.7057, 0.8086], ["O", 0.7345, 0.1925, 0.8094], ["O", 0.5916, 0.7483, 0.54], ["O", 0.5079, 0.2247, 0.5179], ["Ga", 0.7011, 0.6088, 0.6941], ["Ga", 0.9727, 0.7352, 0.701], ["O", 0.6701, 0.1532, 0.5681], ["O", 0.487, 0.4251, 0.7285], ["O", 0.4812, 0.0185, 0.9349], ["Ga", 0.4478, 0.9602, 0.5622], ["O", 0.8839, 0.723, 0.5133], ["O", 0.1967, 0.8191, 0.4969], ["Ga", 0.297, 0.8423, 0.6197], ["O", 0.0472, 0.1201, 0.8315], ["Ga", 0.2713, 0.1176, 0.6207], ["Ga", 0.4885, 0.8363, 0.708], ["Ga", 0.0714, 0.1355, 0.7777], ["Ga", 0.712, 0.0616, 0.8396], ["O", 0.9445, 0.7282, 0.7532], ["O", 0.3597, 0.1587, 0.8737], ["O", 0.1543, 0.0484, 0.7398], ["Ga", 0.8507, 0.3831, 0.5861], ["O", 0.6672, 0.5875, 0.7465], ["O", 0.5767, 0.2413, 0.9512], ["O", 0.5126, 0.0105, 0.6098], ["O", 0.0509, 0.719, 0.9515], ["O", 0.2027, 0.4965, 0.6059], ["Ga", 0.1559, 0.1952, 0.9411], ["O", 0.8854, 0.4145, 0.6929], ["Ga", 0.8646, 0.1316, 0.6443], ["O", 0.3333, 0.0345, 0.5341], ["O", 0.159, 0.2521, 0.8888], ["Ga", 0.9171, 0.3349, 0.4996], ["O", 0.3567, 0.8051, 0.8198], ["O", 0.7264, 0.0252, 0.9443], ["Ga", 0.7967, 0.0473, 0.5713], ["O", 0.5056, 0.6037, 0.594], ["O", 0.0419, 0.2744, 0.7528], ["O", 0.6218, 0.4791, 0.6684], ["O", 0.8031, 0.8881, 0.5635], ["O", 0.6599, 0.5646, 0.4535], ["Ga", 0.1919, 0.6185, 0.5696], ["O", 0.6899, 0.4016, 0.5966], ["O", 0.5875, 0.2241, 0.6536], ["O", 0.7577, 0.3104, 0.4876], ["O", 0.832, 0.0253, 0.8705], ["Ga", 0.5138, 0.379, 0.9276], ["O", 0.2852, 0.3325, 0.7383], ["O", 0.5972, 0.4821, 0.5252], ["Ga", 0.0405, 0.7482, 0.4987], ["Ga", 0.9811, 0.9996, 0.8545], ["O", 0.7182, 0.1591, 0.7205], ["O", 0.3837, 0.4203, 0.8965], ["O", 0.9669, 0.8878, 0.4766], ["O", 0.1637, 0.76, 0.8882], ["O", 0.4202, 0.9362, 0.4647], ["O", 0.7025, 0.8424, 0.4756], ["O", 0.2829, 0.5993, 0.958], ["O", 0.8804, 0.8097, 0.8916], ["O", 0.2185, 0.2141, 0.7998], ["O", 0.0554, 0.6557, 0.5486], ["O", 0.6191, 0.1053, 0.4569], ["O", 0.8298, 0.4781, 0.5371], ["O", 0.565, 0.9717, 0.5272], ["O", 0.9683, 0.1451, 0.6843], ["Ga", 0.6046, 0.1086, 0.9249], ["Ga", 0.4581, 0.4591, 0.6749], ["Ga", 0.9899, 0.3029, 0.7014], ["O", 0.5858, 0.8666, 0.8448], ["O", 0.5432, 0.5478, 0.8074], ["Ga", 0.8489, 0.948, 0.9209], ["Ga", 0.657, 0.33, 0.827], ["O", 0.3941, 0.1847, 0.5924], ["O", 0.5991, 0.1261, 0.8697], ["O", 0.3823, 0.8533, 0.9888], ["O", 0.9358, 0.0586, 0.7591], ["Ga", 0.9003, 0.6132, 0.5554], ["O", 0.5681, 0.6976, 0.6898], ["Ga", 0.8362, 0.6789, 0.8657], ["O", 0.5742, 0.9691, 0.6908], ["O", 0.8768, 0.8767, 0.9729], ["O", 0.2, 0.3449, 0.9541], ["Ga", 0.2749, 0.9551, 0.489]]}, "structure_after_r2scan": {"lattice_angstrom": [[11.782, 0.0, 0.0], [0.0, 11.782, 0.0], [0.0, 0.0, 33.918]], "sites_fractional": [["Ga", 0.0356, 0.9637, 0.4332], ["In", 0.3034, 0.3023, 0.4359], ["Ga", 0.008, 0.5278, 0.4351], ["In", 0.2772, 0.6788, 0.4678], ["Ga", 0.505, 0.0194, 0.4277], ["In", 0.7392, 0.2165, 0.4325], ["Ga", 0.525, 0.4981, 0.428], ["In", 0.7298, 0.7214, 0.4313], ["As", 0.1224, 0.3832, 0.3973], ["As", 0.3815, 0.1408, 0.3889], ["As", 0.1435, 0.8394, 0.3914], ["As", 0.387, 0.6265, 0.3974], ["As", 0.6268, 0.3599, 0.3872], ["As", 0.9023, 0.1096, 0.3961], ["As", 0.6106, 0.8712, 0.3887], ["As", 0.8909, 0.6363, 0.3886], ["Ga", 0.0038, 0.2491, 0.3509], ["In", 0.2439, 0.9955, 0.3494], ["Ga", 0.0083, 0.7595, 0.3459], ["In", 0.2524, 0.5041, 0.3498], ["Ga", 0.5012, 0.2504, 0.3446], ["In", 0.7556, 0.0002, 0.3491], ["Ga", 0.4949, 0.7503, 0.3474], ["In", 0.7553, 0.5022, 0.3475], ["As", 0.1151, 0.125, 0.3039], ["As", 0.385, 0.375, 0.3039], ["As", 0.1151, 0.625, 0.3039], ["As", 0.385, 0.875, 0.3039], ["As", 0.6151, 0.125, 0.3039], ["As", 0.885, 0.375, 0.3039], ["As", 0.6151, 0.625, 0.3039], ["As", 0.885, 0.875, 0.3039], ["Ga", 0.0, 0.0, 0.2605], ["In", 0.25, 0.25, 0.2605], ["Ga", 0.0, 0.5, 0.2605], ["In", 0.25, 0.75, 0.2605], ["Ga", 0.5, 0.0, 0.2605], ["In", 0.75, 0.25, 0.2605], ["Ga", 0.5, 0.5, 0.2605], ["In", 0.75, 0.75, 0.2605], ["As", 0.1151, 0.375, 0.2171], ["As", 0.385, 0.125, 0.2171], ["As", 0.1151, 0.875, 0.2171], ["As", 0.385, 0.625, 0.2171], ["As", 0.6151, 0.375, 0.2171], ["As", 0.885, 0.125, 0.2171], ["As", 0.6151, 0.875, 0.2171], ["As", 0.885, 0.625, 0.2171], ["Ga", 0.0, 0.25, 0.1737], ["In", 0.25, 0.0, 0.1737], ["Ga", 0.0, 0.75, 0.1737], ["In", 0.25, 0.5, 0.1737], ["Ga", 0.5, 0.25, 0.1737], ["In", 0.75, 0.0, 0.1737], ["Ga", 0.5, 0.75, 0.1737], ["In", 0.75, 0.5, 0.1737], ["As", 0.1151, 0.125, 0.1303], ["As", 0.385, 0.375, 0.1303], ["As", 0.1151, 0.625, 0.1303], ["As", 0.385, 0.875, 0.1303], ["As", 0.6151, 0.125, 0.1303], ["As", 0.885, 0.375, 0.1303], ["As", 0.6151, 0.625, 0.1303], ["As", 0.885, 0.875, 0.1303], ["Ga", 0.0001, 0.001, 0.0867], ["In", 0.2454, 0.2539, 0.0854], ["Ga", 0.9982, 0.5044, 0.0846], ["In", 0.2483, 0.7482, 0.085], ["Ga", 0.499, 0.0031, 0.0873], ["In", 0.7491, 0.2494, 0.0883], ["Ga", 0.5019, 0.499, 0.0881], ["In", 0.7535, 0.7444, 0.0856], ["As", 0.1103, 0.3803, 0.0417], ["As", 0.3871, 0.1267, 0.0412], ["As", 0.1093, 0.8765, 0.0401], ["As", 0.3776, 0.6047, 0.0444], ["As", 0.6205, 0.377, 0.0451], ["As", 0.8819, 0.1263, 0.0455], ["As", 0.6134, 0.8755, 0.0449], ["As", 0.8715, 0.6189, 0.0349], ["Ga", 0.9727, 0.2677, 0.0003], ["In", 0.2604, 0.9902, 0.9991], ["Ga", 0.9708, 0.7698, 0.9976], ["In", 0.2721, 0.4596, 0.9939], ["Ga", 0.5001, 0.2635, 0.0018], ["In", 0.7639, 0.9861, 0.004], ["Ga", 0.4827, 0.7475, 0.0102], ["In", 0.7488, 0.4624, 0.9892], ["O", 0.3763, 0.6526, 0.7475], ["Ga", 0.7352, 0.4706, 0.4888], ["O", 0.2465, 0.0639, 0.9419], ["O", 0.7865, 0.0545, 0.513], ["O", 0.2209, 0.9767, 0.617], ["O", 0.7547, 0.6441, 0.5816], ["Ga", 0.6931, 0.7844, 0.5742], ["O", 0.2983, 0.6134, 0.5326], ["O", 0.0082, 0.9726, 0.9079], ["O", 0.7433, 0.6111, 0.899], ["Ga", 0.6598, 0.8339, 0.7982], ["O", 0.1132, 0.475, 0.7942], ["O", 0.557, 0.7426, 0.9562], ["Ga", 0.544, 0.1641, 0.6013], ["Ga", 0.2422, 0.2998, 0.6842], ["Ga", 0.9376, 0.5245, 0.6589], ["O", 0.3197, 0.5435, 0.8303], ["Ga", 0.2059, 0.5946, 0.6495], ["Ga", 0.161, 0.3466, 0.7743], ["Ga", 0.9998, 0.7409, 0.7977], ["O", 0.7585, 0.4325, 0.8087], ["O", 0.9261, 0.1013, 0.5945], ["Ga", 0.606, 0.6251, 0.9212], ["Ga", 0.3, 0.0626, 0.7202], ["O", 0.8997, 0.4635, 0.4675], ["Ga", 0.1193, 0.1595, 0.4889], ["Ga", 0.3518, 0.1937, 0.533], ["O", 0.87, 0.3514, 0.974], ["Ga", 0.6843, 0.3489, 0.6463], ["Ga", 0.4268, 0.2966, 0.7533], ["O", 0.2602, 0.2329, 0.4902], ["Ga", 0.5735, 0.1269, 0.6987], ["O", 0.7245, 0.9769, 0.7928], ["Ga", 0.6209, 0.9447, 0.6389], ["Ga", 0.1998, 0.1503, 0.8478], ["Ga", 0.1684, 0.6388, 0.9247], ["O", 0.9871, 0.8827, 0.6853], ["Ga", 0.6286, 0.1138, 0.5112], ["O", 0.8193, 0.2823, 0.6312], ["O", 0.7476, 0.0292, 0.6294], ["Ga", 0.0251, 0.8168, 0.9104], ["O", 0.5003, 0.2833, 0.8015], ["Ga", 0.4361, 0.6877, 0.5445], ["Ga", 0.2771, 0.3669, 0.5972], ["O", 0.136, 0.5173, 0.8887], ["O", 0.9261, 0.5059, 0.6056], ["O", 0.3522, 0.3583, 0.6488], ["O", 0.3843, 0.8204, 0.5735], ["Ga", 0.3362, 0.0175, 0.8993], ["Ga", 0.7009, 0.5663, 0.797], ["O", 0.2043, 0.715, 0.6134], ["O", 0.4382, 0.1624, 0.7243], ["O", 0.4321, 0.0513, 0.798], ["Ga", 0.4896, 0.6985, 0.6371], ["Ga", 0.5033, 0.5675, 0.7532], ["Ga", 0.7779, 0.1062, 0.7627], ["O", 0.9609, 0.6376, 0.8382], ["O", 0.748, 0.7101, 0.8146], ["O", 0.0966, 0.6319, 0.4637], ["Ga", 0.1054, 0.5584, 0.8377], ["O", 0.44, 0.723, 0.4892], ["O", 0.5742, 0.3866, 0.8687], ["O", 0.0408, 0.1564, 0.9718], ["O", 0.2227, 0.9885, 0.8586], ["Ga", 0.4568, 0.7754, 0.86], ["O", 0.0071, 0.2423, 0.4686], ["O", 0.3601, 0.9218, 0.7327], ["O", 0.4961, 0.6374, 0.8809], ["O", 0.1085, 0.3656, 0.676], ["Ga", 0.0389, 0.1899, 0.5721], ["Ga", 0.8223, 0.8911, 0.5041], ["O", 0.0631, 0.6193, 0.6745], ["O", 0.8378, 0.6479, 0.6772], ["Ga", 0.5454, 0.8422, 0.4924], ["O", 0.1635, 0.036, 0.458], ["O", 0.416, 0.3681, 0.9753], ["O", 0.9446, 0.3042, 0.5518], ["Ga", 0.4575, 0.4981, 0.8529], ["O", 0.1058, 0.1017, 0.5373], ["Ga", 0.4277, 0.9076, 0.7844], ["O", 0.0378, 0.8759, 0.8243], ["O", 0.4285, 0.4146, 0.463], ["Ga", 0.4631, 0.8622, 0.9428], ["O", 0.3993, 0.8172, 0.6566], ["Ga", 0.6376, 0.539, 0.572], ["O", 0.3506, 0.3624, 0.5495], ["Ga", 0.3017, 0.6507, 0.7933], ["O", 0.5455, 0.827, 0.7599], ["O", 0.3626, 0.5874, 0.662], ["Ga", 0.4665, 0.1562, 0.8339], ["Ga", 0.4739, 0.3828, 0.5147], ["O", 0.6197, 0.8004, 0.6217], ["Ga", 0.1921, 0.8412, 0.8417], ["O", 0.3756, 0.8535, 0.8977], ["O", 0.6045, 0.4909, 0.9487], ["O", 0.2644, 0.145, 0.6744], ["O", 0.1718, 0.2409, 0.6015], ["Ga", 0.006, 0.0134, 0.7104], ["Ga", 0.2284, 0.391, 0.9025], ["O", 0.1562, 0.6989, 0.8081], ["O", 0.7326, 0.1952, 0.8077], ["O", 0.5853, 0.7499, 0.5383], ["O", 0.5017, 0.225, 0.5164], ["Ga", 0.6928, 0.6095, 0.6923], ["Ga", 0.9646, 0.7356, 0.6989], ["O", 0.6639, 0.1543, 0.5665], ["O", 0.4792, 0.4271, 0.7271], ["O", 0.4775, 0.0145, 0.9316], ["Ga", 0.4427, 0.9601, 0.5608], ["O", 0.876, 0.7229, 0.5097], ["O", 0.1923, 0.8181, 0.4949], ["Ga", 0.2894, 0.844, 0.6178], ["O", 0.0427, 0.1177, 0.83], ["Ga", 0.2641, 0.1193, 0.6193], ["Ga", 0.4805, 0.838, 0.7062], ["Ga", 0.0646, 0.1345, 0.7765], ["Ga", 0.7115, 0.066, 0.8385], ["O", 0.9401, 0.7257, 0.7511], ["O", 0.3558, 0.155, 0.8709], ["O", 0.1464, 0.0489, 0.7376], ["Ga", 0.8438, 0.3859, 0.5841], ["O", 0.6601, 0.5912, 0.7446], ["O", 0.5714, 0.2398, 0.9494], ["O", 0.5075, 0.0109, 0.6082], ["O", 0.0473, 0.7173, 0.9516], ["O", 0.1946, 0.4988, 0.6042], ["Ga", 0.1523, 0.1951, 0.9396], ["O", 0.88, 0.4152, 0.6915], ["Ga", 0.8578, 0.134, 0.6424], ["O", 0.3296, 0.033, 0.5319], ["O", 0.1565, 0.2515, 0.8868], ["Ga", 0.9132, 0.3283, 0.4971], ["O", 0.3455, 0.8014, 0.818], ["O", 0.723, 0.026, 0.9428], ["Ga", 0.7913, 0.0492, 0.5694], ["O", 0.5009, 0.605, 0.5922], ["O", 0.0356, 0.2735, 0.7514], ["O", 0.6138, 0.4798, 0.667], ["O", 0.7985, 0.89, 0.5612], ["O", 0.659, 0.5613, 0.452], ["Ga", 0.1832, 0.6213, 0.5679], ["O", 0.6828, 0.4047, 0.595], ["O", 0.581, 0.2238, 0.6517], ["O", 0.7531, 0.3081, 0.4864], ["O", 0.8288, 0.0214, 0.8686], ["Ga", 0.5072, 0.3776, 0.9271], ["O", 0.2786, 0.3332, 0.737], ["O", 0.5906, 0.4822, 0.5234], ["Ga", 0.0347, 0.7495, 0.4963], ["Ga", 0.9788, 0.9973, 0.8536], ["O", 0.7111, 0.1575, 0.7188], ["O", 0.38, 0.4157, 0.8946], ["O", 0.9623, 0.8903, 0.4754], ["O", 0.1543, 0.7583, 0.887], ["O", 0.4184, 0.9335, 0.463], ["O", 0.6961, 0.8447, 0.4741], ["O", 0.2792, 0.5909, 0.9539], ["O", 0.8767, 0.8084, 0.8914], ["O", 0.2123, 0.2125, 0.7979], ["O", 0.0468, 0.659, 0.5469], ["O", 0.6143, 0.1056, 0.4555], ["O", 0.8191, 0.4825, 0.5365], ["O", 0.5603, 0.9722, 0.5261], ["O", 0.9619, 0.1467, 0.6823], ["Ga", 0.5996, 0.1071, 0.9235], ["Ga", 0.4496, 0.4624, 0.6738], ["Ga", 0.9838, 0.3038, 0.7003], ["O", 0.5672, 0.8649, 0.8402], ["O", 0.5414, 0.5482, 0.8061], ["Ga", 0.8454, 0.9486, 0.9203], ["Ga", 0.6531, 0.3325, 0.8245], ["O", 0.3874, 0.1828, 0.5907], ["O", 0.5943, 0.1231, 0.8678], ["O", 0.3778, 0.8532, 0.9877], ["O", 0.928, 0.0596, 0.7572], ["Ga", 0.892, 0.6174, 0.5527], ["O", 0.561, 0.6994, 0.6872], ["Ga", 0.8274, 0.6829, 0.8643], ["O", 0.5669, 0.9701, 0.6889], ["O", 0.8757, 0.8779, 0.9719], ["O", 0.1932, 0.3451, 0.9525], ["Ga", 0.2725, 0.9523, 0.4869]]}, "definitions": "The barrier for holes is the channel's valence edge less the insulator's, and that for electrons is the insulator's conduction edge less the channel's. By our own rule, the glass's valence edge passes over one filled level for every 20 anions, which in oxides usually puts it 0.2 to 0.7 eV under the highest, and with nitrogen can put it further. Its conduction edge passes over up to as many empty levels that are spread over fewer than ten atoms.", "run_times": ["r²SCAN and HSE06 on the channel's crystal in our DFT code (8 atoms): 279 s on 16 vCPUs (AMD EPYC).", "melt, quench and vibrations of the glass with PET-MAD, 6 runs (125 atoms): 2,142 to 2,286 s each on 4 vCPUs (AMD EPYC).", "r²SCAN relaxation of the glass in our DFT code, 6 runs (125 atoms): 135 to 645 s each on 16 vCPUs (AMD EPYC, Intel Xeon).", "levels of the glass in our DFT code, once with HSE06 and twice with dielectric-dependent PBE0, 6 runs (125 atoms): 434 to 827 s each on 16 vCPUs (AMD EPYC).", "melt and quench of the insulator on the channel with PET-MAD, 10 runs (270 atoms): 715 to 1,886 s each on 16 vCPUs (AMD EPYC, Intel Xeon).", "r²SCAN relaxation of the stack in our DFT code, 10 runs (270 atoms): 262 to 925 s each on 16 vCPUs (AMD EPYC, Intel Xeon)."]}